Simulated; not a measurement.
{"formula": "PdIn", "space_group": "Pm-3m", "property": "sound speeds, the Debye temperature, and rough estimates of the thermal conductivity", "method": {"name": "Christoffel's equation for sound, starting from the crystal as relaxed in r²SCAN+D4", "program": "dft", "run_in": "r²SCAN+D4", "by_quantity": ["Debye temperature, longitudinal speed of sound, transverse speed of sound: r²SCAN+D4, from the elastic constants"], "in_general": "The elastic constants, from strained cells in the ground state's own method, give the speeds and the Debye temperature. Cahill's model gives the conductivity of a glass, and Slack's formula a rough one for the crystal, with no scattering calculated and the anharmonicity guessed from Poisson's ratio. In our test on 51 measured crystals, with r²SCAN's elastic constants, Slack's was typically off by a factor of 2.6, either way. The ground state's own program gives the stresses. Our own scripts fit the elastic constants to them, and apply the published formulas."}, "structure": {"cell": {"a": 3.257}, "sites": [["Pd", "1a", 0, 0, 0], ["In", "1b", 0.5, 0.5, 0.5]], "relaxed_in": "r²SCAN+D4", "starting_structure": "a calculated one from the Materials Project"}, "values": {"longitudinal_sound_speed_of_a_polycrystal_in_km/s": 4.2, "shear_sound_speed_of_a_polycrystal_in_km/s": 1.86, "Debye_mean_of_the_sound_speeds_in_km/s": 2.05, "highest_sound_speed_in_any_direction_in_km/s": 4.55, "lowest_sound_speed_in_any_direction_in_km/s": 1.27, "acoustic_impedance_of_a_polycrystal_in_MRayl": 44.7, "Debye_temperature_from_the_elastic_constants_in_K": 237, "least_lattice_thermal_conductivity_at_300_K_by_Cahill's_model_in_W/(m_K)": 0.62, "lattice_thermal_conductivity_at_300_K_by_Slack's_formula_in_W/(m_K)": null}, "notes_on_the_results": {"notes": ["Sound, from the elastic constants by the DFT code's r²SCAN+D4: in a polycrystal 4.20 km/s lengthwise and 1.86 in shear, from a bulk modulus of 139 GPa, a shear modulus of 36.8 GPa and a density of 10.63 g/cm³. Its acoustic impedance is 44.7 MRayl.", "The three waves' speeds in km/s are 3.90, 2.40 and 2.40 along a. Over all directions they range from 1.27 to 4.55.", "Debye temperature: 237 K, from a mean speed of 2.05 km/s, which is over the single crystal's directions and weights the slowest waves most.", "Cahill's model gives 0.62 W/(m K) at 300 K for the conductivity that its lattice would have as a glass, which is roughly the least that it could have.", "In r²SCAN+D4 it is a metal, whose electrons carry and scatter heat, so Slack's estimate is left out.", "A scan of these strained cells with the program dftd4 found no sharp step in D4."]}, "run_times": {"this_calculation": ["r²SCAN+D4 relaxation in a fixed cell for the elastic constants, 2 runs (2 atoms, 25×25×25 k-mesh, 1 step): 10 to 20 s each on 16 vCPUs.", "r²SCAN+D4 relaxation in a fixed cell for the elastic constants (2 atoms, 25×25×25 k-mesh, 1 step): 7 s on 4 vCPUs (AMD EPYC).", "dftd4, D4 dispersion coefficients under strain (2 atoms): 2 s on 4 vCPUs (Intel Xeon).", "Together these used 8.6 vCPU-minutes."]}}